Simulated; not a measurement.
{"material": "A free film of α-PbO₂-type (Pbcn) TiO2 with (001) faces, 5 layers of cations thick, at its crystal's own lattice, bare", "series": ["A free film of α-PbO₂-type (Pbcn) TiO2 with (001) faces, at its crystal's own lattice, bare. What changes is the thickness.", "A free film of a compound in the phase α-PbO₂-type (Pbcn) with (001) faces, 5 layers of cations thick, at its crystal's own lattice, bare. What changes is the compound."], "method": "Plane-wave PAW DFT in VASP 6.6.1, with static nuclei and a 600 eV cutoff, on a neutral periodic film of Ti10O20 with 14 Å of vacuum and a dipole correction. It was cut from the crystal's r²SCAN+rVV10 structure (indexed on a cell of 4.535, 5.497 and 4.885 Å at 90.0°, 90.0° and 90.0°), with a face of 4.535 × 5.497 Å at 90.0°. Energies are on a 2×2 k-mesh that is shifted off Γ. Levels are on a 4×2 one with Γ, which can miss a band's edge, and so are HSE06's energies, as differences from r²SCAN+rVV10's. One-shot HSE06 is HSE06's energy and levels on r²SCAN+rVV10's orbitals, without self-consistency. There is no vibrational energy, substrate or electrode. The learned potential PET-MAD, with an electrostatic term of ours, relaxed 173 arrangements of a face on 1 cut between the layers of cations, with the inside held, and then 10 whole films. It also relaxed 11 starts made from the forms that like films take at another thickness or strain, in a smaller cell or in a like compound. With steps from PET-MAD, r²SCAN+rVV10 relaxed 1 structure. No larger cell was searched, and no other phase unless this film or a like one fell into it. Every atom was free, with no symmetry. The other functionals' values are single points on that structure and on its crystal's. By our own marks, a film keeps its phase if at most a twentieth of its middle layers' bonds break, as few are new, and as vectors they lie within 0.35 Å of the crystal's on average. A bond that moves by over 1.2 Å counts as broken.", "known_errors": ["r²SCAN+rVV10's bare surface energies, as means over Wulff shapes, against 17 measured on oxides, nearly all by calorimetry on powders: 28% off on average (our mark is 25%), and 7 are too large in size; the changes between them are 79% off (mark 50%), and 37 of 49 go the right way. This missed our marks. The measurements disagree too: monoclinic ZrO2 has 3.45 J/m² by its heat of solution (Radha et al., 2009), and 1.93 by that of adsorbing water (Drazin and Castro, 2015).", "r²SCAN+rVV10's shifts of the outer atoms, against 18 from diffraction on TiO2, Al2O3, MgO and ZnO: 64% off on average (our mark is 40%), and 12 are too large in size; 16 of 18 have the right sign. This missed our marks.", "The crystals' ionisation energies in HSE06, one-shot or self-consistent, against 9 from photoemission on oxides and GaN: 7% off on average (our mark is 10%), and 3 are too large in size; the changes between them are 71% off (mark 50%), and 24 of 27 go the right way. This missed our marks.", "A search with twice the effort, from another seed, found a lower form, by over 0.02 J/m², in 0 of 40 bare films that keep their phase. The largest gain was 0.00 J/m², or 0% of their mean surface energy.", "The records give the forms so found, but a film with no such start may have missed as much.", "In PBEsol, Quantum ESPRESSO's energies for each area differ from VASP's by 1.1% on average, in 82 of our bare films.", "On average over the 83 of our bare TiO2 films that had both, one-shot HSE06 differs from self-consistent HSE06 by 1.2% in the energy for each area, -0.04 eV (-0.4%) in the ionisation energy and +0.40 eV (+10.1%) in the gap.", "All these functionals put the anatase, brookite and α-PbO₂-type crystals under rutile, but calorimetry has the first two 27 and 7 meV per cation over it (Ranade et al., 2002), so comparisons of TiO2's phases are biased against rutile."], "thickness_at_the_crystal's_density_nm": 1.22, "r²SCAN+rVV10_phase": "Of the 24 bonds that its middle has as cut, it has broken 0, and it has made 0 new. As vectors they lie 0.08 Å from the crystal's. The coordination there is 5.4. So it keeps its phase.", "energies": {"about": "The film's energy over that of its crystal, for the area of its two faces, so it's their mean.", "surface_energy_J_per_m2": {"r²SCAN+rVV10": 1.577, "r²SCAN": 1.342, "PBEsol": 1.231, "LDA": 1.472, "one-shot HSE06": 1.201, "HSE06": 1.207, "spread_as_percent_of_the_main_value": 24}, "the_compound's_usual_phase": "rutile (P4₂/mnm)", "the_film's_energy_over_that_phase's_crystal_meV_per_cation": {"r²SCAN+rVV10": 464.2, "r²SCAN": 398.2, "PBEsol": 360.0, "LDA": 429.9, "one-shot HSE06": 365.1, "HSE06": 368.9}, "its_own_crystal's_part_of_that_meV_per_cation": {"r²SCAN+rVV10": -26.6, "r²SCAN": -19.5, "PBEsol": -23.0, "LDA": -28.2, "one-shot HSE06": -8.7, "HSE06": -6.7}}, "r²SCAN+rVV10_stress": {"about": "The film's stress beyond its crystal's, as the mean of its two faces. It's positive where a face would shrink, and x is along the cell's first axis.", "surface_stress_N_per_m": {"xx": 0.65, "yy": 0.58, "xy": 0.0}}, "levels_eV": {"the_top's_vacuum_over_the_bottom's": {"r²SCAN+rVV10": 0.0, "r²SCAN": 0.0, "PBEsol": 0.0, "LDA": 0.0, "HSE06": 0.0}, "about_the_edges": "Against the vacuum beside each face. The film's own edges are its last filled and first empty levels, wherever in the film they lie. The crystal's edges are those of the bulk, placed by the mean potential at the middle layers' cations, so they leave out surface states and confinement.", "the_film's_own_edges": {"r²SCAN+rVV10": {"top": {"ionisation_energy": 7.2, "electron_affinity": 4.35}, "bottom": {"ionisation_energy": 7.2, "electron_affinity": 4.35}, "gap": 2.85}, "one-shot HSE06": {"top": {"ionisation_energy": 7.9, "electron_affinity": 3.45}, "bottom": {"ionisation_energy": 7.9, "electron_affinity": 3.45}, "gap": 4.45}, "HSE06": {"top": {"ionisation_energy": 7.92, "electron_affinity": 3.89}, "bottom": {"ionisation_energy": 7.92, "electron_affinity": 3.89}, "gap": 4.03}}, "the_crystal's_edges": {"r²SCAN+rVV10": {"top": {"ionisation_energy": 7.33, "electron_affinity": 4.28}, "bottom": {"ionisation_energy": 7.33, "electron_affinity": 4.28}, "gap": 3.05}, "one-shot HSE06": {"top": {"ionisation_energy": 7.99, "electron_affinity": 3.4}, "bottom": {"ionisation_energy": 7.99, "electron_affinity": 3.4}, "gap": 4.59}, "HSE06": {"top": {"ionisation_energy": 8.03, "electron_affinity": 3.83}, "bottom": {"ionisation_energy": 8.03, "electron_affinity": 3.83}, "gap": 4.2}}}, "r²SCAN+rVV10_structure": {"about": "Coordinations are Hoppe's effective ones, with their weighted bond lengths. An anion's charge is Bader's, with its hydrogens'. A face's anions are those down to 1.2 Å under its outer layer of cations.", "space_group_within_0.05_A": "Pnc2", "its_cut_leaves_two_like_faces": true, "the_crystal": {"coordination": 5.6, "bond_A": 1.941, "bader_charge_e": 2.35, "anions": ["8 O on 3 cations at 1.97 Å, -1.18 e"]}, "layers_of_cations_from_the_top": {"coordination": [4.3, 5.7, 5.4, 5.7, 4.3], "bond_A": [1.879, 1.939, 1.937, 1.939, 1.879], "bader_charge_e": [2.29, 2.35, 2.34, 2.35, 2.29]}, "spacings_between_them_A": [2.374, 2.47, 2.47, 2.374], "their_changes_from_the_crystal's_percent": [-2.8, 1.1, 1.1, -2.8], "each_face's_anions_and_any_foreign_ones_inside": {"top": ["2 O on 2 cations at 1.84 Å, -1.09 e", "2 O on 3 cations at 2.02 Å, -1.22 e"], "bottom": ["2 O on 2 cations at 1.84 Å, -1.09 e", "2 O on 3 cations at 2.02 Å, -1.22 e"]}, "cell_A": [[4.535, 0.0, 0.0], [0.0, 5.497, 0.0], [0.0, 0.0, 25.3]], "fractional_positions": {"O": "0.2674 0.9120 0.7240; 0.2337 0.4122 0.7238; 0.7165 0.3737 0.6632; 0.7847 0.8737 0.6631; 0.2302 0.1267 0.6276; 0.2718 0.6269 0.6275; 0.7714 0.1168 0.5643; 0.7305 0.6168 0.5642; 0.2719 0.3817 0.5328; 0.2294 0.8818 0.5327; 0.7294 0.3818 0.4673; 0.7720 0.8817 0.4672; 0.2306 0.1168 0.4358; 0.2715 0.6168 0.4357; 0.7719 0.1269 0.3725; 0.7303 0.6267 0.3724; 0.2848 0.3736 0.3369; 0.2166 0.8736 0.3368; 0.7338 0.9122 0.2762; 0.7675 0.4120 0.2760", "Ti": "0.0516 0.1611 0.6915; 0.4500 0.6615 0.6914; 0.5221 0.3365 0.5977; 0.9796 0.8366 0.5976; 0.0011 0.1807 0.5000; 0.5011 0.6807 0.5000; 0.4796 0.3365 0.4024; 0.0222 0.8365 0.4023; 0.9502 0.1615 0.3086; 0.5517 0.6611 0.3085"}}, "run_times": ["a crystal's r²SCAN+rVV10 relaxation in VASP, with steps from PET-MAD (12 atoms): 394 s on 16 vCPUs (AMD EPYC).", "a search of the faces with the learned potential PET-MAD, 2 runs (30 atoms): 81 to 184 s each on 16 vCPUs (AMD EPYC).", "a film's r²SCAN+rVV10 relaxation in VASP, with steps from PET-MAD (30 atoms): 848 s on 16 vCPUs (Intel Xeon).", "relaxations with the learned potential PET-MAD (30 atoms): 47 s on 8 vCPUs (AMD EPYC).", "a film's single points in VASP, in r²SCAN+rVV10, r²SCAN, PBEsol and the LDA, with Bader's charges by critic2 (30 atoms): 573 s on 16 vCPUs (Intel Xeon).", "a film's one-shot HSE06 single point in VASP, after one in r²SCAN+rVV10 (30 atoms): 495 s on 16 vCPUs (Intel Xeon).", "a film's HSE06 single point in VASP, after one in r²SCAN+rVV10 (30 atoms): 3,500 s on 32 vCPUs (Intel Xeon).", "a crystal's single points in VASP, in r²SCAN+rVV10, r²SCAN, PBEsol and the LDA, with Bader's charges by critic2, 2 runs (6 to 12 atoms): 170 to 211 s each on 8 vCPUs (AMD EPYC).", "a crystal's one-shot HSE06 single point in VASP, after one in r²SCAN+rVV10, 2 runs (6 to 12 atoms): 256 to 351 s each on 8 vCPUs (AMD EPYC).", "a crystal's HSE06 single point in VASP, after one in r²SCAN+rVV10, 3 runs (6 to 12 atoms): 2,179 to 2,977 s each on 32 vCPUs (AMD EPYC, Intel Xeon).", "a crystal's single points in VASP, in r²SCAN+rVV10, r²SCAN, PBEsol and the LDA, with Bader's charges by critic2 (12 atoms): 270 s on 16 vCPUs (AMD EPYC).", "a crystal's one-shot HSE06 single point in VASP, after one in r²SCAN+rVV10 (12 atoms): 201 s on 16 vCPUs (Intel Xeon).", "a crystal's r²SCAN+rVV10 relaxation in VASP, with steps from PET-MAD (6 atoms): 218 s on 8 vCPUs (AMD EPYC)."]}